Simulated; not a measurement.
{"formula": "HgCd3Se4", "space_group": "P-43m", "property": "point defect", "of": {"defect": "Se on Cd's site"}, "method": {"name": "r²SCAN+rVV10 supercell at one k-point, searched from several starting structures in PBEsol, corrected for its size, and set against HSE06's band edges", "program": "VASP 6.6.1, with our DFT code for the band edges and the permittivity, and pydefect 0.10.1 for the correction"}, "notes": ["Charges from +4 to −2 were calculated, in a supercell of 48 atoms whose images lie 10.6 Å apart. There, at one mean-value k-point, away from Γ, VASP relaxed 24 defect structures with PBEsol, and then, with r²SCAN+rVV10, the best at each charge that the defect held. A relaxation stops, often at its first step in the second functional, once it is predicted to gain under 4 meV more in the first or 8 meV in the second, and that gain is counted. One that runs out of steps may have up to 50 meV left. The size correction (after Kumagai and Oba) uses a static permittivity of 13.1.", "The remaining notes are on the crystal's structure and ground state.", "Without spin–orbit coupling, a narrow gap in r²SCAN+rVV10 of a compound of Sb, Te, Hg or Tl can be too wide as well as too narrow.", "With spin–orbit coupling a gap in r²SCAN+rVV10 is usually too narrow, so it needn't be nearer the real one than the gap without."], "caution": "Some of these results are doubtful; see the notes after them.", "values": {"host_band_gap_eV": 1.07, "stable_charges": [2, 1, 0], "transition_levels": [{"charges": "+2/+1", "above_valence_band_eV": 0.23, "below_conduction_band_eV": 0.84}, {"charges": "+1/0", "above_valence_band_eV": 0.4, "below_conduction_band_eV": 0.66}], "formation_energy_with_fermi_level_at_valence_band_top_eV": {"+2": 0.87, "+1": 1.09, "0": 1.5, "-1": 2.84, "-2": 4.02}, "formation_energy_with_fermi_level_in_mid_gap_eV": 1.5, "growth_for_these_energies": {"favours_the_defect": "most", "chemical_potentials_from_elements_at_0_K_eV": {"Se": 0.0, "Cd": -1.45}, "in_equilibrium_with": ["the phases into which the crystal would decompose, in its place", "elemental Se", "solid CdSe from the Materials Project"]}, "opposite_growth": {"chemical_potentials_from_elements_at_0_K_eV": {"Se": -0.51, "Cd": -0.95}, "in_equilibrium_with": ["the phases into which the crystal would decompose, in its place", "elemental Hg", "solid CdSe from the Materials Project", "solid HgSe from the Materials Project"], "adds_to_formation_energy_eV": 1.01}, "unpaired_electrons": {"+2": 0, "+1": 1, "0": 0}, "capture_of_a_carrier": {"charge_before": 1, "captures": "electron", "zero_phonon_line_eV": 0.66, "relaxation_energy_eV": 0.51, "mean_phonon_energy_meV": 18, "huang_rhys_factor": 28.6, "classical_barrier_to_nonradiative_capture_eV": 0.01, "emission_peak_if_radiative_eV": null, "emission_width_at_300_K_eV": null}}, "structure": {"cell": {"a": 6.112}, "sites": [["Hg", "1a", 0, 0, 0], ["Cd", "3c", 0, 0.5, 0.5], ["Se", "4e", 0.2516, 0.2516, 0.2516]], "relaxed_in": "r²SCAN+rVV10", "starting_structure": "a calculated one from the Alexandria database"}, "ground_state": {"method": "r²SCAN+rVV10", "program": "our DFT code", "energy_above_hull_meV_per_atom": 9, "magnetic_order": "none"}, "notes_on_the_results": {"notes": ["Aligned by the mean electrostatic potential, HSE06's valence-band top lies 0.26 eV below r²SCAN+rVV10's, and its conduction-band bottom 0.26 eV above r²SCAN+rVV10's, whose gap is 0.55 eV with the supercell's settings. These values leave out spin–orbit coupling, which narrows the ground state's gap by 0.11 eV. Unless it is said below, a deep level stays put while those edges move, so its depth changes by that edge's shift.", "No negative state was found to be stable in the gap (though the crossing (0/−1) lies only 0.28 eV inside the conduction band).", "At a charge of +2, it has 4 Se at 2.57 to 2.60 Å, where Cd had 4 Se at 2.64 Å. At a charge of +1, with one unpaired electron and 74% of the atoms' spin on two Se, it has 4 Se at 2.56 to 3.08 Å, where Cd had 4 Se at 2.64 Å, and lies 0.5 Å off the site. At a charge of 0, it has 3 Se at 2.58 Å, where Cd had 4 Se at 2.64 Å (of which 1 Se is now 3.43 Å away), and lies 1.0 Å off the site.", "At a charge of −2 it or the atoms near it can rearrange, but the best such structure that was found misses being stable by 0.39 eV where it comes nearest: it has 2 Se at 2.51 to 2.94 Å and 2 Cd at 2.75 to 2.78 Å, where Cd had 4 Se at 2.64 Å (of which 2 Se are now 3.62 Å away), and lies 1.8 Å off the site, and one Se atom has moved 1.3 Å away from the defect's site.", "These energies put the crystal 9 meV per atom above its competing phases of other formulas, which is within the functional's error, so it is taken as level with them, which narrows the chemical potentials' range or fixes them.", "At a charge of +1 the defect can capture an electron from the conduction-band bottom, which frees 0.66 eV. The atoms then move, by 6.1 amu^½ Å in mass-weighted distance, and give 0.51 eV to phonons, so the emission peaks at 0.15 eV. Of that relaxation, 0.09 eV is the correction for the cell's size, mostly for the ions' polarisation beyond it. The motion and its forces are only those within the cell. By the forces that set off that motion, the phonons' mean energy is 18 meV, and so the Huang–Rhys factor is 29. That makes the band 0.22 eV wide at half its height in the cold, and 0.39 eV at 300 K. The two states' parabolas cross 0.01 eV up, which is the classical barrier to capture without light. Any error in HSE06's gap passes into these energies. Stiff modes rule the phonons' mean energy, so the Huang–Rhys factor is a lower bound. By these energies so much of what the capture frees goes to phonons that it would hardly give light, so its peak and width are only for information. In our tests in GaN, this method's emission peaks were 0.15 to 0.9 eV too low.", "That near the valence-band top, and at so high a charge, (+2/+1) may not lie in the gap at all, given the error of the correction for the cell's size.", "The level (+2/+1) lies inside r²SCAN's own valence band, and would leave the gap if it moved with that edge to HSE06's. The charge +1 is stable by only 0.09 eV, which is within this method's error, so it may not be stable at all. Only the nearest neighbours are listed, so longer bonds may be left out."], "on_the_method": {"known_error": "This sort of defect wasn't checked systematically, but donors' levels deeper than 0.1 eV were 0.4 eV from measured ones on average, and anion vacancies' 0.6 eV; formation energies were 0.5 eV off for Schottky and Frenkel pairs, nearly all in halides, and a like calculation of neutral oxygen vacancies was 0.8 eV off."}}, "run_times": {"this_property": ["Our DFT code, r²SCAN single point, 2 runs (8 atoms): 7 s (54 k-points) and 10 s (256 k-points) on 4 vCPUs (AMD EPYC).", "Our DFT code, r²SCAN single point with band energies, 2 runs (8 atoms, 5×5×5 k-mesh): 6 s (bands at 2 k-points) and 14 s (bands at 36 k-points) on 4 vCPUs (AMD EPYC).", "Our DFT code, HSE06 single point (8 atoms, 5×5×5 k-mesh): 26 s on 16 vCPUs (AMD EPYC).", "Our DFT code, r²SCAN single point with band energies (8 atoms, 5×5×5 k-mesh, bands at 4 k-points): 6 s on 4 vCPUs (Intel Xeon 6975P-C).", "Our DFT code, r²SCAN DFPT Γ-point phonons, permittivity and Born charges with their ground state (8 atoms, 256 k-points, further k-points of its own for the field's response): 2.3 min on 4 vCPUs (AMD EPYC 9R45).", "pydefect, finite-size charge corrections, 24 runs: 2 to 5 s each on 4 vCPUs (Intel Xeon), summing to 77 s.", "Its runs, timed or not, include those on the perfect crystal, and any on an element, but not those behind its hull of competing phases."]}}